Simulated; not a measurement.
{"formula": "Rh6PtAl", "space_group": "C2/m", "property": "orbital make-up of the electronic states", "method": {"name": "r²SCAN, with Löwdin's projections of the states", "program": "our DFT code", "known_error": "In our tests on 61 crystals, our DFT code and VASP agreed within 0.05 eV on a centre and 1 point on a share nine times in ten, but another choice of orbitals often changes a share by 10 to 60% of itself, and typically moves a centre by 0.1 eV, or by 0.3 for an early metal's d and 0.7 for a metal's p."}, "notes": ["Our DFT code projects the states on free atoms' orbitals, made orthogonal by Löwdin's method, and our own script averages over energy, so counts and shares are approximate.", "A shell's centre is the mean energy of the middle 80% of its filled states, over all its element's atoms, and its marks are the means around their 10% and 90% points. Its count includes its share of the bonds, so a formally empty shell has one too.", "Energies are from the Fermi level, and states are counted down to −12 eV, or −17 for Al 3p. A shell may have gaps between its marks, so its centre is a mean and needn't be a level. Weight in a distant band can pull a mark far out, and the centre too.", "Densities of states are of both spins, and are converged to about 5%, except beside narrow peaks and in dips. Those at the Fermi level are averaged over about 0.1 eV, so beside a steep edge they take in its tail.", "The rest of the states lies in shells that aren't named, such as most elements' outer s, or in no orbital, as between the atoms. Most metals' empty p shells aren't projected on, so their neighbours' counts and shares take in part of that weight.", "These states are calculated without spin–orbit coupling, which would split Pt 5d."], "values": {"filled_shells": {"Rh 4d": {"electrons_per_atom": 8.2, "centre_eV": -2.96, "lower_mark_eV": -5.5, "upper_mark_eV": -0.7}, "Pt 5d": {"electrons_per_atom": 8.8, "centre_eV": -3.83, "lower_mark_eV": -5.8, "upper_mark_eV": -0.9}, "Al 3p": {"electrons_per_atom": 2.1, "centre_eV": -4.1, "lower_mark_eV": -6.2, "upper_mark_eV": -1.4}}, "states_at_the_fermi_level_per_eV_per_atom": 1.11, "mean_states_per_eV_per_atom_in_ranges_from_the_fermi_level": {"−1.5 to 0 eV": 1.25, "−0.3 to 0 eV": 1.04, "0 to 0.3 eV": 1.22, "0 to 1.5 eV": 0.8}, "shares_at_the_fermi_level_percent": {"Rh 4d": 82, "Pt 5d": 13, "Al 3p": 1, "the rest": 4}, "states_at_the_fermi_level_per_eV_per_atom_of_its_element": {"Rh 4d": 1.22, "Pt 5d": 1.13, "Al 3p": 0.12}}, "structure": {"cell": {"a": 8.51, "b": 3.829, "c": 7.653, "beta": 116.98}, "sites": [["Rh", "4i", 0.2453, 0, 0.8673], ["Rh", "4i", 0.2517, 0, 0.3787], ["Rh", "4i", 0.5, 0, 0.2534], ["Pt", "2a", 0, 0, 0], ["Al", "2c", 0, 0, 0.5]], "relaxed_in": "r²SCAN", "starting_structure": "a calculated one from the Alexandria database"}, "ground_state": {"method": "r²SCAN", "program": "our DFT code", "energy_above_hull_meV_per_atom": 46, "magnetic_order": "none"}, "notes_on_the_results": {"notes": ["Within 1.5 eV of the Fermi level the density of states, per eV and atom and averaged over about 0.1 eV, is highest (1.64) at −1.25 eV. Within 1.5 eV of the Fermi level it is lowest (0.28) at the upper end of that range."]}, "run_times": {"this_property": ["Our DFT code, r²SCAN single point with density of states (8 atoms, 10×10×10 k-mesh, 19×19×19 k-mesh for the density of states): 67 s on 16 vCPUs (AMD EPYC)."]}}